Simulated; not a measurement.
{"conductor": "RuAl (CsCl type)", "boundary": "Σ9 (221)[1-10] symmetric tilt boundary", "disorientation_deg": 38.9, "series": ["The resistance of grain boundaries in RuAl (CsCl type): symmetric tilt about [1-10]", "The resistance of grain boundaries in RuAl (CsCl type): the misorientation of the (114) twin, on other planes through [1-10]", "The resistance of the Σ9 (221)[1-10] symmetric tilt boundary in cubic conductors"], "method": "Landauer transmission at zero bias between two semi-infinite perfect crystals, from plane-wave PAW DFT in our DFT code, in r²SCAN, PBEsol and LAK (the meta-GGA of Lebeda, Aschebrock and Kümmel), all on one structure. The junction's potential comes from a slab of 97 atoms, with about 15 Å or more of each crystal, k-points that span 38 Å or more, a Gaussian smearing of 0.1 eV and no search for lower electronic states. The program then solved that slab again with Fermi–Dirac occupations at 300 K, on k-points that it chose for an error of 1% in the resistance (111 inequivalent ones in r²SCAN, where the table of runs counts the first run's). Each crystal's potential comes from a bulk run of its own. The plane waves fade out smoothly around 450 eV in r²SCAN, 360 eV in PBEsol and 570 eV in LAK. The conductance per area, G, is averaged over the electrons' energies at 300 K, with the atoms at rest, and is summed over 422 inequivalent k-points in r²SCAN, which the program refined. With G₁ and G₂ the perfect crystals' ballistic conductances, the specific resistance is 1/G − (1/G₁ + 1/G₂)/2, a formula that takes the arriving electrons' directions to be randomised. 1 fΩ m² is 10⁻¹⁵ Ω m².", "structure_found_by": "The clean boundary is flat, ordered and at 0 K. 1,009 trials on interatomic potentials, ranked by the learned potential PET-MAD, proposed its forms, at the crystal's own composition. r²SCAN relaxed the best in a periodic bicrystal, whose boundaries are about 12 Å apart, and this is the lowest that ended soundly, or the simplest that ties with it. It was then set between two perfect crystals at r²SCAN's lattice, which were held at the offset of that bicrystal's grains, and r²SCAN relaxed the 19 Å between them again, in a slab with about 7 Å or more of each.", "tests": "On 15 ordered grain boundaries in 11 conductors, 25 Å of each crystal in the slab changed the resistance by at most 0.5%. Relaxing a region about 10 Å thicker around each of those boundaries changed its resistance by at most 2%. As a second code, SIESTA with TBtrans repeated 200 of our smaller ordered boundaries in PBEsol, on the same structures and by the same formula. Of those, 95 had a guest, and 183 were drawn at random. It gave no result on 2 more. Our DFT code's whole resistance differed from SIESTA's by a median 1.3%, and by at most 20%.", "lab_check": "We found no usable measurement of the resistance of a boundary or fault in such a compound. On elemental metals' clean boundaries this method missed its lab check, as in earlier studies, since real polycrystals resisted up to several times as much.", "results": {"r²SCAN": {"specific_resistance_fOhm_m2": 0.839, "conductance_per_fOhm_m2": 0.6392, "perfect_crystal's_ballistic_conductance_per_fOhm_m2": 1.38, "percent_of_channels_reflected": 53.6, "program's_estimate_of_the_k_sum's_error_in_the_conductance_percent": 0.8}, "PBEsol": {"specific_resistance_fOhm_m2": 0.809, "conductance_per_fOhm_m2": 0.6513, "perfect_crystal's_ballistic_conductance_per_fOhm_m2": 1.38, "percent_of_channels_reflected": 52.7, "program's_estimate_of_the_k_sum's_error_in_the_conductance_percent": 0.7}, "LAK": {"specific_resistance_fOhm_m2": 0.889, "conductance_per_fOhm_m2": 0.6191, "perfect_crystal's_ballistic_conductance_per_fOhm_m2": 1.38, "percent_of_channels_reflected": 55.1, "program's_estimate_of_the_k_sum's_error_in_the_conductance_percent": 0.7}}, "range_across_methods_as_percent_of_their_mean": 9.4, "resistivity_that_one_such_boundary_across_a_line_every_10_nm_would_add_uOhm_cm": {"r²SCAN": 8.39, "PBEsol": 8.09, "LAK": 8.89}, "copper_calculated_likewise": {"boundary": "Σ5 (210)[001] symmetric tilt boundary", "specific_resistance_fOhm_m2": {"r²SCAN": 0.142, "PBEsol": 0.14, "LAK": 0.146}, "this_boundary's_over_that": {"r²SCAN": 5.9, "PBEsol": 5.8, "LAK": 6.1}}, "the_boundary": {"about": "In r²SCAN, for the clean boundary in the periodic bicrystal. A bond joins unlike atoms within 3.23 Å. An atom is disturbed if its neighbours lie, as a root mean square, over a tenth of the shortest bond from their places in either grain.", "lattice_constants_A": [2.983, 2.983, 2.983], "energy_J_m2": 1.582, "excess_volume_A3_per_A2": 0.28, "repeat's_area_A2": 26.7, "the_boundary's_plane_is": "a mirror", "disturbed_atoms_per_nm2": 41.2, "net_bonds_missing_per_nm2": 7.5, "shortest_distances_A": {"bicrystal": {"Al–Al": 2.75, "Al–Ru": 2.34, "Ru–Ru": 2.53}, "bulk": {"Al–Al": 2.98, "Al–Ru": 2.58, "Ru–Ru": 2.98}}}, "its_electrons": {"method": "r²SCAN", "percent_reflected_at_0.15_eV_below_the_Fermi_level_at_it_and_0.15_eV_above": [54, 53, 54], "least_and_most_Bader_charge_e": {"between_the_crystals": {"Ru": [-2.41, -1.61], "Al": [1.74, 2.13]}, "in_the_lower_crystal": {"Al": 2.12, "Ru": -2.13}}}, "structure": {"repeat_in_the_plane_A": [[4.2186, 0.0, 0.0], [2.1093, 6.328, 0.0]], "lower_crystal": {"fills_the_heights_below_A": 2.876, "vectors_A": [[4.2186, 0.0, 0.0], [-2.1093, 6.328, 0.0], [0.0, -2.8124, 0.9943]], "atoms_A": [["Ru", 2.109, 0.0, 6.107], ["Al", 2.109, -0.703, 8.593]]}, "atoms_between_A": [["Ru", 4.219, 2.112, 3.118], ["Al", 2.109, 0.708, 3.612], ["Ru", 2.109, 5.626, 4.128], ["Al", 4.219, 4.213, 4.625], ["Ru", 2.109, 2.823, 5.111], ["Al", 4.219, 1.424, 5.603], ["Ru", 2.109, 0.002, 6.082], ["Al", 2.109, 4.901, 6.652], ["Ru", 4.219, 3.521, 7.124], ["Al", 2.109, 2.135, 7.575], ["Ru", 4.219, 0.698, 8.064], ["Al", 4.219, 5.658, 8.519], ["Ru", 2.109, 4.22, 9.275], ["Al", 4.219, 2.716, 9.567], ["Ru", 2.109, 1.431, 10.028], ["Al", 4.219, 0.066, 10.554], ["Ru", 4.219, 4.794, 10.949], ["Al", 2.109, 3.527, 12.215], ["Al", 2.109, 0.62, 12.215], ["Ru", 4.219, 2.131, 12.215], ["Ru", 4.219, 4.794, 13.481], ["Al", 4.219, 0.066, 13.876], ["Ru", 2.109, 1.431, 14.402], ["Al", 4.219, 2.716, 14.863], ["Ru", 2.109, 4.22, 15.155], ["Al", 4.219, 5.658, 15.91], ["Ru", 4.219, 0.698, 16.366], ["Al", 2.109, 2.135, 16.854], ["Ru", 4.219, 3.521, 17.305], ["Al", 2.109, 4.901, 17.778], ["Ru", 2.109, 0.002, 18.348], ["Al", 4.219, 1.424, 18.827], ["Ru", 2.109, 2.823, 19.319], ["Al", 4.219, 4.213, 19.804], ["Ru", 2.109, 5.626, 20.302], ["Al", 2.109, 0.708, 20.817], ["Ru", 4.219, 2.112, 21.311]], "upper_crystal": {"fills_the_heights_above_A": 21.554, "vectors_A": [[-4.2186, 0.0, 0.0], [2.1093, -6.328, 0.0], [0.0, 2.8124, 0.9943]], "atoms_A": [["Ru", 2.109, 0.0, 18.322], ["Al", 2.109, 0.703, 20.808]]}}, "run_times": ["r²SCAN relaxation between two leads, in our DFT code (65 atoms): 10 s on one H200.", "r²SCAN transmission in our DFT code (97 atoms): 96 s on one H200.", "PBEsol transmission in our DFT code (97 atoms): 71 s on one H200.", "LAK transmission in our DFT code (97 atoms): 136 s on one H200."]}